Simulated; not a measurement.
{"title": "NH₂(g) + H* → NH₃(g), at a surface N adatom on H-covered AlN(0001)-2×2 with N adatoms", "sort": "abstraction by a radical", "process": "epitaxy on AlN from the vapour, or its doping, pretreatment or contamination", "equation": "NH₂(g) + H* → NH₃(g)", "surface": "H-covered AlN(0001)-2×2 with N adatoms: the face that ends in Al, with one adatom over a hollow and one rest atom in each 2×2 unit. Each dangling bond bears H. The site is a surface N atom. In the equation, * marks a group on the surface.", "molecules": ["the amino radical"], "series": [{"series": "abstraction by a radical, as the reaction changes (crystal: AlN; face: (0001)-2×2 with N adatoms; cover of the other sites: H; at a surface N adatom)", "what_changes": "the reaction", "here": "NH₂(g) + H* → NH₃(g)"}, {"series": "abstraction by a radical, as the crystal changes (reaction: NH₂(g) + H* → NH₃(g); face: (0001)-2×2 with N adatoms; cover of the other sites: H; at a surface N adatom)", "what_changes": "the crystal", "here": "AlN"}, {"series": "abstraction by a radical, as the face changes (reaction: NH₂(g) + H* → NH₃(g); crystal: AlN; cover of the other sites: H)", "what_changes": "the face", "here": "(0001)-2×2 with N adatoms, at a surface N adatom"}], "method": {"slab": "The slab has 8 atomic layers, and was built at the bulk's r²SCAN+rVV10 lattice constants. Its lowest two layers are held, as is the underside's ending of H on three dangling bonds in four and BF₃ on the fourth. The top's reconstruction and cover were chosen, and weren't tested against others. For this record DFT relaxed all but the 45 held atoms of the slab's 126 (Al₄₈B₃N₅₁H₁₅F₉), in a periodic cell of 10.75 by 10.75 Å at 120° (1.00 nm²) that is 27.5 Å high.", "dft": "Plane-wave PAW DFT in our DFT code, with a cutoff of 570 eV (around which the plane waves fade out), a 2×2 mesh of k-points shifted from Γ by 0.5 and 0.5 of a step, Gaussian smearing of 0.02 eV and a dipole correction. Each gas is one molecule in a box, at the same cutoff. Structures were converged on r²SCAN+rVV10's own forces, to 0.03 eV/Å unless a doubt says otherwise, by our optimiser, in which a learned potential only chooses the next point. Each energy is then a single point with a search for lower electronic states, magnetic ones included. The values in HSE06-D3(BJ), rev-vdW-DF2, RPBE and ωB97M-V are such single points on r²SCAN+rVV10's structures, and not those methods' own minima or saddles. RPBE has no dispersion term, so can put a state that dispersion binds, as it does a large adsorbed molecule, far too high.", "search": "Paths were searched with the potential PET-MAD (PET-MAD-S 1.6, learned from r²SCAN without spin), with D3(BJ) added. From 1 choice of reacting atoms it relaxed 104 poses with the bonds half made, tried to climb from 10 of them to saddles, and drove the bonds from 10 other starts, and found 20 paths, repeats included. 2 of the lowest paths were then tried in DFT. The record gives one that runs downhill from the gas if there is one, and otherwise the lowest, preferring those without side reactions. A lower path, or another reaction altogether, may exist. Any barrier between the gas and the path's start wasn't searched for in DFT.", "zero_point_terms": "They are harmonic, from the vibrations of 8 atoms at and around the reacting bonds, with all the others held. Each is for r²SCAN+rVV10's own states, and needn't suit a method whose value is between others.", "warnings": "The optimiser's points go through the program's interface for dynamics, which can warn of a trajectory's energy whenever the search jumps to an unrelated structure. A real change of electronic state at a given structure shows against its single point, and is then listed as a doubt."}, "known_errors": ["This sort of step missed our check against measurements. Against 3 measured activation energies for an H atom to take hydrogen from silicon or diamond, with zero-point terms added and the lowest of our mechanisms for each, r²SCAN+rVV10 was off by 0.15 eV on average (131% of their mean size), and too low in each. Most of that error is diamond's, as silicon has almost no barrier.", "In 94 random steps of this kind, a second search with two to four times the tries found a path more than 0.1 eV lower, or one with no barrier, in 6, where barriers averaged 1.0 eV. Six slower ones hadn't ended, and neither search can find a mechanism that wasn't among its routes.", "On our structures, mostly of non-metals, VASP's single points repeated 133 of r²SCAN+rVV10's barriers to 0.008 eV on average (1% of their mean size), and 159 reaction energies to 0.012 eV (1%). A finer k-mesh moved such values by under 0.01 eV on average (under 1%), and by 0.17 eV at most.", "Energies are electronic ones, extrapolated to no smearing, with no zero-point, thermal or entropy terms and no spin–orbit coupling. They hold for this slab and coverage, and the slab's size wasn't varied for this case."], "doubts": ["Some of these results are doubtful; see the notes after them."], "reacting_bonds": {"site_and_mechanism": "the radical bonds to the H atom", "bonds_to_form": ["N127–H125"], "bonds_to_break": ["N119–H125"]}, "outcome": "No saddle was found. The atoms were dragged into the product's bonding, and fell out of it when they were let go. So as far as it was followed, the step needs only the rise to the products apart. The rest of the way to the gas wasn't calculated.", "values": [{"quantity": "rise with no saddle", "definition": "The energy of the products apart less that of the path's start. r²SCAN+rVV10 found no saddle on the way. The other methods didn't test for one.", "eV": {"r²SCAN+rVV10": 2.27, "HSE06-D3(BJ)": 2.25, "rev-vdW-DF2": 2.17, "RPBE": 1.65, "ωB97M-V": 2.17}, "agreement": "The slab's 4 methods with dispersion span 0.10 eV, or 4% of r²SCAN+rVV10's value.", "zero_point_term_to_add_eV": {"r²SCAN+rVV10": -0.05}}, {"quantity": "adsorption energy, with the surface already a radical", "definition": "The energy of the path's start less that of the reactants apart. In that state the surface already has unpaired spins, so the gas isn't merely adsorbed. Only places near the reacting sites were searched.", "eV": {"r²SCAN+rVV10": -1.99, "HSE06-D3(BJ)": -1.93, "rev-vdW-DF2": -2.02, "RPBE": -1.5, "ωB97M-V": -1.83}, "agreement": "The slab's 4 methods with dispersion agree on the sign, and span 0.19 eV, or 10% of r²SCAN+rVV10's value. RPBE, without dispersion, has the same sign as r²SCAN+rVV10.", "zero_point_term_to_add_eV": {"r²SCAN+rVV10": 0.15}}, {"quantity": "reaction energy", "definition": "The energy of the products apart less that of the reactants apart. It's negative where the step releases energy. The surface after was relaxed from this path's end, and may not be in its lowest form.", "eV": {"r²SCAN+rVV10": 0.28, "HSE06-D3(BJ)": 0.32, "rev-vdW-DF2": 0.16, "RPBE": 0.15, "ωB97M-V": 0.35}, "agreement": "The slab's 4 methods with dispersion agree on the sign, and span 0.19 eV, or 68% of r²SCAN+rVV10's value. RPBE, without dispersion, has the same sign as r²SCAN+rVV10.", "zero_point_term_to_add_eV": {"r²SCAN+rVV10": 0.1}}], "states": {"about": "All of these are r²SCAN+rVV10's, unless a key names another method. An atom's number is its place in the cell, and a bonded neighbour is any atom within about 1.3 times the sum of the covalent radii, which at a saddle can be a mere contact. Energies count from the surface before the step, with any arriving gas far away. Stiff vibrations are the harmonic ones above 1300 cm⁻¹, of the atoms around the reacting bonds alone. Atoms' moments are Hirshfeld's. A slab's gap and edges are those of the whole thin slab at its k-points, surface states and underside included, so they aren't the material's own. Those points omit Γ, so they can overstate even the slab's gap, and serve only to compare states. Where a molecule has no bound empty level, its LUMO is a state of its box. The dipole is the whole cell's, and is positive where its positive end is on top.", "in_order": [{"state": "the surface before the step", "is": "a minimum", "lengths_Å": {"N119–H125": 1.01}, "stiff_vibrations_per_cm": [3555], "bonded_neighbours_Å": {"N119": "H125 1.01, Al10 1.99, Al7 2.00, Al6 2.00", "H125": "N119 1.01"}, "bader_charges_e": {"N119": -1.99, "H125": 0.37}, "gap_eV": {"r²SCAN+rVV10": 4.36, "HSE06-D3(BJ)": 5.11}, "band_edges_from_the_vacuum_eV": {"r²SCAN+rVV10": {"highest_filled": -6.33, "lowest_empty": -1.97}, "HSE06-D3(BJ)": {"highest_filled": -6.86, "lowest_empty": -1.75}}, "dipole_e_Å": 1.11}, {"state": "the arriving gas", "is": "a molecule of NH₂", "stiff_vibrations_per_cm": [1535, 3362, 3455], "bonded_neighbours_Å": {"N127": "H128 1.03, H129 1.03"}, "bader_charges_e": {"N127": -0.67}, "moments_muB": {"molecule": 1.0, "N127": 0.9}, "homo_lumo_gap_eV": {"r²SCAN+rVV10": 3.94, "HSE06-D3(BJ)": 5.17}}, {"state": "the path's start", "is": "a minimum", "energy_eV": -1.99, "lengths_Å": {"N127–H125": 2.6, "N119–H125": 1.01}, "stiff_vibrations_per_cm": [1542, 3528, 3561, 3627], "bonded_neighbours_Å": {"N119": "H125 1.01, Al7 1.96, Al6 1.97", "H125": "N119 1.01", "N127": "H128 1.01, H129 1.01, Al10 1.85"}, "bader_charges_e": {"N119": -1.49, "H125": 0.38, "N127": -1.37, "sum over the atoms from the gas": -0.6}, "moments_muB": {"cell": 1.0, "N119": 0.56, "N127": 0.28}, "gap_eV": {"r²SCAN+rVV10": 2.03, "HSE06-D3(BJ)": 3.05}, "dipole_e_Å": 1.23, "other_bonds_since_the_reactants": "Al10–N127 formed, and Al10–N119 parted"}, {"state": "the path's end", "is": "no minimum, but the point to which the atoms were dragged", "energy_eV": 0.08, "lengths_Å": {"N127–H125": 1.01, "N119–H125": 2.69}}, {"state": "the surface after the step", "is": "a minimum", "bonded_neighbours_Å": {"N119": "Al10 1.98, Al7 1.98, Al6 1.99"}, "bader_charges_e": {"N119": -1.69}, "moments_muB": {"cell": 1.0, "N119": 0.78}, "gap_eV": {"r²SCAN+rVV10": 2.18, "HSE06-D3(BJ)": 3.17}, "band_edges_from_the_vacuum_eV": {"r²SCAN+rVV10": {"highest_filled": -6.32, "lowest_empty": -4.14}, "HSE06-D3(BJ)": {"highest_filled": -6.85, "lowest_empty": -3.68}}, "dipole_e_Å": 0.94}, {"state": "the leaving gas", "is": "a molecule of NH₃", "lengths_Å": {"N127–H125": 1.01}, "stiff_vibrations_per_cm": [1670, 1670, 3474, 3592, 3593], "bonded_neighbours_Å": {"H125": "N127 1.01", "N127": "H128 1.01, H129 1.01, H125 1.01"}, "bader_charges_e": {"H125": 0.35, "N127": -1.05}, "homo_lumo_gap_eV": {"r²SCAN+rVV10": 6.23, "HSE06-D3(BJ)": 6.76}}]}, "structures": {"about": "Positions in Å of the reacting groups and the atoms that hold them, with the vacuum along +z. The slab is periodic in its plane, so two bonded atoms may be printed a cell apart. The minima and saddles are r²SCAN+rVV10's.", "the path's start": "Al6 3.45 3.20 16.15; Al7 1.04 4.59 16.15; Al10 3.60 6.24 16.18; N119 2.36 4.09 17.51; H125 2.31 4.00 18.52; N127 3.58 6.22 18.02; H128 4.28 5.78 18.60; H129 2.84 6.60 18.59", "the surface after the step": "Al6 3.51 3.24 16.15; Al7 1.06 4.66 16.15; Al10 3.51 6.07 16.15; N119 2.69 4.66 17.28"}, "notes_on_the_results": {"doubts": ["In the path's start the surface's own atoms have moments of 0.7 μB in all, where they had almost none. So an electron has already passed, or a bond has opened, and any value that counts from that state isn't from the unreacted gas.", "In the path's start, from which the rise with no saddle counts, the gas is bonded to Al10 and not to the reacting site. It binds there by 1.99 eV in r²SCAN+rVV10, so much of that value may be its release, and not the reaction's own barrier."]}, "run_times": ["relaxations with the learned potential PET-MAD and D3(BJ) (126 atoms): 55 s on 8 vCPUs (AMD EPYC).", "search for the step's paths with the learned potential PET-MAD and D3(BJ) (129 atoms): 497 s on 16 vCPUs (Intel Xeon).", "r²SCAN+rVV10 relaxation in our DFT code, with the learned potential PET-MAD choosing the steps, 3 runs (125 to 129 atoms): 48 to 2,137 s each on 16 vCPUs (AMD EPYC, Intel Xeon).", "r²SCAN+rVV10 single point in our DFT code, with a search for lower electronic states, 5 runs (125 to 129 atoms): 204 to 525 s each on 16 vCPUs (Intel Xeon, Intel Xeon 6975P-C).", "r²SCAN+rVV10 relaxation of a molecule in our DFT code, with the learned potential PET-MAD choosing the steps, 2 runs (3 to 4 atoms): 26 to 45 s each on 8 vCPUs (AMD EPYC, Intel Xeon).", "r²SCAN+rVV10 single point of a molecule in our DFT code, with a search for lower electronic states, 2 runs (3 to 4 atoms): 17 to 108 s each on 8 vCPUs (AMD EPYC, Intel Xeon).", "r²SCAN+rVV10 search for saddles and their ends in our DFT code, with the learned potential PET-MAD choosing the steps (129 atoms): 5,824 s on 16 vCPUs (Intel Xeon).", "rev-vdW-DF2 single point of a molecule in our DFT code, with a search for lower electronic states, 2 runs (3 to 4 atoms): 16 to 33 s each on 8 vCPUs (AMD EPYC 9755).", "RPBE single point of a molecule in our DFT code, with a search for lower electronic states, 2 runs (3 to 4 atoms): 9 to 20 s each on 8 vCPUs (AMD EPYC, AMD EPYC 9755).", "HSE06-D3(BJ) single point of a molecule in our DFT code, with a search for lower electronic states, 2 runs (3 to 4 atoms): 14 to 22 s each on 8 vCPUs (AMD EPYC, AMD EPYC 9755).", "ωB97M-V single point of a molecule in our DFT code, with a search for lower electronic states, 2 runs (3 to 4 atoms): 42 to 58 s each on 8 vCPUs (AMD EPYC, AMD EPYC 9755).", "rev-vdW-DF2 single point in our DFT code, with a search for lower electronic states (126 atoms): 93 s on 16 vCPUs (AMD EPYC).", "RPBE single point in our DFT code, with a search for lower electronic states (126 atoms): 48 s on 16 vCPUs (AMD EPYC).", "HSE06-D3(BJ) single point in our DFT code, with a search for lower electronic states (126 atoms): 700 s on 16 vCPUs (Intel Xeon).", "ωB97M-V single point in our DFT code, with a search for lower electronic states (126 atoms): 2,924 s on 16 vCPUs (Intel Xeon).", "rev-vdW-DF2 single points on 2 structures in our DFT code, with a search for lower electronic states (129 atoms): 259 s on 16 vCPUs (AMD EPYC).", "RPBE single points on 2 structures in our DFT code, with a search for lower electronic states (129 atoms): 381 s on 16 vCPUs (Intel Xeon).", "HSE06-D3(BJ) single points on 2 structures in our DFT code, with a search for lower electronic states (129 atoms): 37 s on one H100.", "ωB97M-V single points on 2 structures in our DFT code, with a search for lower electronic states (129 atoms): 106 s on one H100.", "r²SCAN+rVV10 force constants by finite differences in our DFT code, 3 runs (125 to 129 atoms): 1,033 to 1,705 s each on 16 vCPUs (Intel Xeon).", "r²SCAN+rVV10 force constants by finite differences in our DFT code, 2 runs (3 to 4 atoms): 60 to 131 s each on 8 vCPUs (AMD EPYC)."]}